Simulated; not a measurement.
{"material": "amorphous SiO₂/largely crystalline HfO₂ with an oxide layer of 50% Ca and 50% Y", "family": "dipole layers between amorphous silica and largely crystalline hafnia", "design": {"dopant": "Ca", "codopant": "Y", "share": 50}, "added_cations_1e14_per_cm2": {"Ca": 3.63, "Y": 3.63}, "method": "Learned potentials made this structure. NEP89 quenched the two films, and PET-MAD relaxed them, and then, with every mass set to 25 u, melted the middle of the stack at 5000 K, held it at 3200 K for 4.5 ps, cooled it to 1400 K in 9 ps and then to 100 K, and relaxed it. r²SCAN at 500 eV (PAW, Γ point, dipole correction) then relaxed it for up to 12 steps, towards 0.12 eV/Å. Atoms tagged 0 stayed where the potentials put them, and those tagged 2 moved as one body. The undoped stacks' and crystalline oxides' values were calculated beforehand in the DFT code, with the same PAW files. A threshold shift is the vacuum step of a blank, which is the same stack with a layer of HfO₂, less this stack's.", "check_against_measurements": "This method missed its check: for six elements, differences between mean shifts were 0.32 V off, where 0.25 was allowed and predicting no change gives 0.44. That supports a large change's direction, and not its size. The other quantities are unchecked. No measured shift was compared for Ca. Measured with Y alone, in other stacks: −0.14 V for 0.1 nm of its oxide, and −0.22 V for 0.7 nm (Zheng et al., IEEE Transactions on Electron Devices, 2022).", "limits": "There is no silicon channel, gate metal or fixed charge, and the layer was put at the interface by hand. The potentials have no explicit long-range electrostatics. PET-MAD's energies favour large dipoles more than r²SCAN's do, so it probably exaggerates differences between layers. The slab's free faces can set its gap. The melt's height is fixed by an assumed volume for each oxide, which the added thickness mostly repeats.", "note": "This is one small glass. Its step scatters from glass to glass by 0.6 to 1.2 V, depending on the layer, so only the mean of many is a prediction. A state's shares are as the DFT code divides it among the atoms, and another division would give other shares.", "zero_of_the_shifts": "The blank only adds HfO₂ to HfO₂, which should shift nothing, yet its vacuum step lies 0.26 ± 0.05 V from that of the stack with no layer, for an unknown cause. So the zero of these shifts is unsure by about that much, and those from the blank were mostly more negative than the measured ones.", "threshold_shift_of_all_cells_V": {"mean": -0.735, "standard_error": 0.08, "cells": 128, "mean_from_the_stack_with_no_layer": -0.47}, "r2SCAN": {"vacuum_step_hafnia_less_silica_eV": -1.207, "slab_gap_eV": 4.01, "highest_filled_state_shares": {"O": 0.95, "Si": 0.0, "Hf": 0.04, "Ca": 0.01, "Y": 0.01}, "lowest_empty_state_shares": {"O": 0.4, "Si": 0.0, "Hf": 0.6, "Ca": 0.0, "Y": 0.0}, "threshold_shift_V": 0.66, "largest_force_left_eV_per_angstrom": 0.148, "dopants": {"Ca": {"effective_coordination_number": 4.56, "oxygen_bond_angstrom": 2.312, "share_of_its_oxygens_on_Si": 0.44, "share_of_its_oxygens_on_Hf": 0.56}, "Y": {"effective_coordination_number": 4.82, "oxygen_bond_angstrom": 2.236, "share_of_its_oxygens_on_Si": 0.47, "share_of_its_oxygens_on_Hf": 0.53}}, "Si_O_Si_bridges": 42, "oxygens_on_one_Si": 12, "O_O_bonds": 0}, "structure_from_the_learned_potentials": {"cell_angstrom": [10.5, 10.5, 29.0], "elements": "O O Si Si O O O O O Si O O O Si Si Si O O Si O Si O O Si O Si O Si O O O O O O O Si Si O Si O Si Si Si O O O Si Si O Si O O O O Si O O Si O O O O O O Si O O O O O Si O Hf O O O O Hf Hf Hf O O O O O Hf O Hf O Hf O O O O Hf Hf O O Hf O O O Hf Hf Hf O O O O Hf O O Hf O O Hf Hf O O O O O O O O Hf O Hf O O O O Hf O O O Hf Hf O Hf O O Hf O O Ca Y O O O O Ca Ca O O Ca Y O O Y Y O", "tags": "010111000101001111101011001110110110000000100001010000011011101101010011221212221111212121112222121211121222112221121122122111121112122122211212111111111111111111", "positions_angstrom": [[4.548, 9.423, 6.261], [9.94, 3.482, 9.309], [1.286, 8.733, 8.87], [0.701, 2.518, 9.744], [3.705, 1.636, 14.66], [3.37, 0.956, 10.683], [8.358, 1.677, 8.432], [8.595, 7.397, 7.725], [8.01, 4.345, 7.537], [5.424, 6.942, 9.73], [7.079, 8.586, 5.772], [0.672, 1.413, 10.94], [4.397, 6.359, 8.648], [4.321, 5.8, 7.152], [6.084, 6.578, 12.498], [0.72, 10.125, 13.788], [8.158, 8.415, 10.266], [7.43, 5.717, 12.533], [8.709, 5.08, 11.763], [0.946, 1.65, 8.414], [8.307, 7.073, 9.3], [2.76, 8.645, 8.183], [5.865, 1.379, 9.644], [3.106, 3.075, 14.286], [8.089, 6.135, 5.546], [7.242, 4.876, 6.192], [6.816, 6.474, 9.117], [4.34, 1.956, 9.761], [6.471, 8.168, 12.453], [6.336, 0.711, 5.29], [5.551, 8.56, 10.064], [2.689, 5.546, 11.545], [6.229, 2.314, 7.329], [2.613, 6.526, 14.599], [3.285, 3.236, 12.685], [0.662, 1.818, 6.803], [0.393, 9.435, 6.196], [3.767, 2.085, 8.263], [6.037, 2.273, 5.731], [2.039, 2.406, 6.227], [8.977, 3.139, 8.0], [6.831, 1.205, 8.33], [1.901, 0.322, 11.126], [0.237, 0.528, 5.897], [6.647, 10.227, 7.708], [4.456, 2.57, 5.59], [3.451, 2.866, 6.846], [6.829, 8.988, 11.052], [1.895, 8.942, 5.754], [3.094, 4.057, 11.292], [9.952, 2.892, 6.718], [6.951, 3.549, 5.22], [3.434, 4.455, 7.128], [9.718, 8.455, 5.602], [8.378, 7.651, 6.138], [4.365, 3.426, 10.444], [1.825, 3.561, 10.251], [3.227, 8.516, 6.609], [6.958, 10.49, 11.603], [8.529, 3.486, 11.76], [1.962, 10.346, 12.69], [3.613, 6.975, 6.281], [4.04, 4.27, 15.153], [5.249, 6.228, 11.163], [6.135, 9.835, 6.211], [8.934, 5.864, 10.262], [0.512, 7.299, 9.047], [10.09, 5.538, 12.493], [0.296, 9.447, 7.809], [5.799, 5.492, 6.586], [4.041, 5.944, 14.854], [1.52, 9.539, 10.255], [1.503, 0.126, 22.251], [5.338, 8.88, 21.771], [7.828, 9.323, 16.834], [0.135, 0.13, 23.723], [6.92, 7.282, 20.178], [9.34, 1.876, 23.351], [1.502, 7.126, 22.249], [9.34, 8.874, 23.353], [8.722, 4.898, 18.562], [1.474, 0.179, 20.078], [6.562, 10.319, 20.062], [5.608, 8.836, 18.135], [5.383, 7.129, 23.729], [4.47, 4.389, 17.353], [8.195, 0.126, 23.779], [3.092, 5.776, 19.713], [2.615, 1.876, 21.967], [6.163, 7.93, 16.279], [2.623, 5.163, 17.946], [3.355, 7.826, 19.565], [0.136, 7.129, 23.724], [8.195, 3.626, 23.778], [4.088, 8.874, 23.354], [6.752, 7.126, 22.256], [1.94, 3.803, 20.176], [0.088, 5.382, 21.766], [2.242, 1.976, 19.266], [7.863, 1.876, 21.967], [1.154, 0.154, 15.285], [1.255, 6.843, 20.09], [8.434, 5.73, 16.499], [1.503, 3.626, 22.25], [4.662, 9.233, 19.824], [8.194, 7.125, 23.78], [5.384, 0.128, 23.728], [7.864, 5.377, 21.966], [6.966, 1.294, 14.325], [5.723, 1.774, 19.231], [7.866, 8.875, 21.967], [5.384, 3.628, 23.73], [4.087, 5.375, 23.356], [9.631, 8.796, 18.829], [7.396, 6.978, 17.816], [4.088, 1.875, 23.356], [7.02, 0.661, 16.233], [5.527, 9.634, 15.401], [0.088, 8.88, 21.767], [5.337, 5.381, 21.772], [1.522, 9.098, 17.593], [0.135, 3.627, 23.722], [2.942, 3.627, 23.778], [7.516, 1.434, 18.338], [6.539, 4.352, 17.386], [8.74, 2.889, 17.83], [6.706, 3.514, 20.068], [6.752, 0.125, 22.256], [9.048, 1.295, 16.381], [10.069, 6.795, 16.185], [4.698, 6.436, 16.275], [2.943, 0.126, 23.778], [1.063, 8.81, 19.439], [0.088, 1.881, 21.765], [2.616, 8.876, 21.963], [2.272, 1.791, 17.353], [9.339, 5.376, 23.352], [6.751, 3.626, 22.256], [5.336, 1.881, 21.772], [6.861, 5.389, 19.302], [0.339, 8.57, 14.135], [2.942, 7.126, 23.777], [7.634, 8.79, 18.938], [2.615, 5.376, 21.965], [5.103, 6.305, 13.721], [0.18, 4.934, 19.445], [8.278, 1.496, 12.584], [5.386, 1.394, 17.175], [3.971, 0.544, 19.45], [4.929, 5.673, 18.911], [0.074, 2.683, 18.446], [0.8, 5.73, 10.416], [3.478, 0.181, 16.447], [9.24, 3.92, 16.116], [4.15, 3.073, 18.876], [5.164, 0.283, 13.429], [0.588, 6.358, 14.222], [7.373, 6.783, 15.224], [1.602, 3.5, 14.687], [10.214, 9.063, 16.419], [0.574, 2.198, 16.048], [9.948, 0.477, 13.329]]}, "structure_after_r2SCAN": {"cell_angstrom": [10.5, 10.5, 29.0], "elements": "O O Si Si O O O O O Si O O O Si Si Si O O Si O Si O O Si O Si O Si O O O O O O O Si Si O Si O Si Si Si O O O Si Si O Si O O O O Si O O Si O O O O O O Si O O O O O Si O Hf O O O O Hf Hf Hf O O O O O Hf O Hf O Hf O O O O Hf Hf O O Hf O O O Hf Hf Hf O O O O Hf O O Hf O O Hf Hf O O O O O O O O Hf O Hf O O O O Hf O O O Hf Hf O Hf O O Hf O O Ca Y O O O O Ca Ca O O Ca Y O O Y Y O", "tags": "010111000101001111101011001110110110000000100001010000011011101101010011221212221111212121112222121211121222112221121122122111121112122122211212111111111111111111", "positions_angstrom": [[4.548, 9.423, 6.261], [9.974, 3.483, 9.28], [1.286, 8.733, 8.87], [0.714, 2.517, 9.744], [3.744, 1.41, 14.602], [3.4, 0.966, 10.64], [8.358, 1.677, 8.432], [8.595, 7.397, 7.725], [8.01, 4.345, 7.537], [5.444, 6.885, 9.729], [7.079, 8.586, 5.772], [0.709, 1.42, 10.945], [4.397, 6.359, 8.648], [4.321, 5.8, 7.152], [6.127, 6.418, 12.436], [0.814, 9.942, 13.666], [8.219, 8.309, 10.273], [7.441, 5.528, 12.329], [8.766, 4.916, 11.642], [0.946, 1.65, 8.414], [8.338, 6.99, 9.284], [2.76, 8.645, 8.183], [5.884, 1.413, 9.653], [3.232, 2.884, 14.25], [8.089, 6.135, 5.546], [7.242, 4.876, 6.192], [6.84, 6.383, 9.149], [4.359, 1.993, 9.752], [6.528, 8.011, 12.424], [6.336, 0.711, 5.29], [5.605, 8.494, 10.054], [2.553, 5.419, 11.797], [6.229, 2.314, 7.329], [2.856, 6.316, 14.754], [3.398, 3.067, 12.65], [0.662, 1.818, 6.803], [0.393, 9.435, 6.196], [3.767, 2.085, 8.263], [6.037, 2.273, 5.731], [2.039, 2.406, 6.227], [8.977, 3.139, 8.0], [6.831, 1.205, 8.33], [1.944, 0.33, 11.096], [0.237, 0.528, 5.897], [6.647, 10.227, 7.708], [4.456, 2.57, 5.59], [3.451, 2.866, 6.846], [6.887, 8.868, 11.048], [1.895, 8.942, 5.754], [3.088, 3.995, 11.351], [9.952, 2.892, 6.718], [6.951, 3.549, 5.22], [3.434, 4.455, 7.128], [9.718, 8.455, 5.602], [8.378, 7.651, 6.138], [4.355, 3.48, 10.413], [1.85, 3.552, 10.25], [3.227, 8.516, 6.609], [6.991, 10.372, 11.57], [8.597, 3.32, 11.63], [2.071, 10.336, 12.642], [3.613, 6.975, 6.281], [4.271, 3.988, 15.091], [5.167, 6.175, 11.148], [6.135, 9.835, 6.211], [9.0, 5.757, 10.167], [0.512, 7.299, 9.047], [10.138, 5.363, 12.379], [0.296, 9.447, 7.809], [5.799, 5.492, 6.586], [4.274, 5.686, 14.925], [1.526, 9.55, 10.239], [1.949, -0.222, 22.055], [5.784, 8.533, 21.576], [8.11, 9.162, 16.588], [0.581, -0.218, 23.528], [7.197, 7.065, 19.963], [9.786, 1.528, 23.155], [1.948, 6.779, 22.054], [9.786, 8.527, 23.158], [9.003, 4.836, 18.316], [1.875, -0.233, 19.921], [6.943, 10.004, 19.941], [5.917, 8.702, 17.925], [5.829, 6.782, 23.534], [4.896, 3.673, 17.205], [8.641, -0.222, 23.584], [3.402, 5.288, 19.396], [3.061, 1.528, 21.771], [6.406, 7.729, 16.058], [3.031, 4.568, 17.659], [3.852, 7.319, 19.398], [0.582, 6.781, 23.528], [8.641, 3.279, 23.582], [4.533, 8.527, 23.159], [7.198, 6.779, 22.06], [2.196, 3.422, 19.984], [0.534, 5.034, 21.571], [2.726, 1.572, 19.242], [8.309, 1.529, 21.772], [1.143, 0.004, 15.19], [1.616, 6.494, 19.811], [8.716, 5.57, 16.258], [1.949, 3.279, 22.054], [5.024, 8.804, 19.671], [8.64, 6.778, 23.585], [5.829, -0.22, 23.533], [8.31, 5.03, 21.771], [6.965, 1.152, 14.156], [6.099, 1.447, 19.276], [8.312, 8.528, 21.772], [5.83, 3.28, 23.534], [4.533, 5.028, 23.16], [9.931, 8.538, 18.604], [7.606, 6.802, 17.58], [4.534, 1.527, 23.161], [7.102, 0.504, 16.04], [5.641, 9.499, 15.316], [0.534, 8.533, 21.572], [5.783, 5.033, 21.577], [1.847, 8.786, 17.4], [0.581, 3.28, 23.526], [3.388, 3.279, 23.582], [7.676, 1.046, 18.111], [6.939, 4.084, 17.144], [8.676, 2.757, 17.562], [7.199, 3.207, 19.816], [7.198, -0.222, 22.061], [8.988, 1.329, 16.042], [10.377, 6.57, 15.929], [5.056, 6.208, 16.236], [3.389, -0.222, 23.583], [1.33, 8.453, 19.227], [0.534, 1.533, 21.569], [3.062, 8.529, 21.768], [2.432, 1.497, 17.363], [9.785, 5.028, 23.156], [7.197, 3.279, 22.06], [5.782, 1.534, 21.576], [7.168, 5.202, 19.093], [0.664, 8.342, 13.962], [3.388, 6.778, 23.581], [7.93, 8.617, 18.645], [3.061, 5.029, 21.77], [5.239, 6.041, 13.693], [0.379, 4.525, 19.307], [8.37, 1.35, 12.522], [5.564, 1.649, 16.964], [4.369, 0.166, 19.324], [5.262, 5.113, 18.722], [-0.008, 2.54, 18.177], [0.832, 5.689, 10.356], [3.458, -0.141, 16.284], [9.484, 3.793, 15.88], [4.494, 2.706, 19.031], [5.205, 0.11, 13.31], [0.946, 6.07, 13.986], [7.654, 6.664, 14.986], [1.751, 3.361, 14.652], [10.489, 8.741, 16.216], [0.665, 2.103, 16.047], [9.968, 0.126, 13.146]]}, "run_times": ["melt and quench of 2 cells with the learned potential PET-MAD, 64 runs (162 atoms): 2,284 to 5,014 s each on 4 vCPUs (AMD EPYC, Intel Xeon).", "r²SCAN relaxation, 128 runs (162 atoms): 101 to 951 s each on 16 vCPUs (AMD EPYC, Intel Xeon).", "HSE06 single point, 4 runs (162 atoms): 421 to 576 s each on 16 vCPUs (AMD EPYC)."]}